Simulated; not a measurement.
{"material": "amorphous Si₀.₇Ti₀.₃O₁.₂₂N₀.₅₂ on GaN", "family": "amorphous insulators on GaN and silicon carbide", "design": {"channel": "GaN", "host": "Si", "guest": "Ti", "share": 0.3, "nitrogen": 0.3}, "what": "one cell of amorphous Si₀.₇Ti₀.₃O₁.₂₂N₀.₅₂", "formula": "Ti13N22O53Si30", "method": "Quenched from the melt with the learned potential PET-MAD, which also gave the vibrations, and relaxed with its cell in r²SCAN (our DFT code). The gap with vibrations is from one snapshot, so its difference from the gap at rest is noisy. A gap is at Γ. It passes over one filled level for every 20 anions, and up to as many empty ones that are spread over fewer than ten atoms. The optical permittivity is from r²SCAN in VASP.", "check_against_measurements": {"summary": "Barriers for holes were compared with 18 photoemission values from three groups, mostly of simple oxides on GaN. A change of insulator within one group's values was 0.63 eV off, against 1.03 eV for predicting no change, but among the metal oxides alone it was hardly better than predicting no change. Barriers for electrons failed the same check (1.6 eV off, no better than no change), and oxynitrides, the interface's own dipole and the other properties are unchecked.", "properties": {"barrier for holes": {"bar": "missed, with an error in a change of 0.63 eV, where 0.5 was allowed and predicting no change gives 1.03", "least_change_taken_as_resolved": "0.65 eV"}}, "failed": {"barrier for electrons": "an error in a change of 1.63 eV, against a bar of 0.50 and 1.60 for predicting no change"}}, "known_limit": "Against 12 measured cases on GaN and SiC, ten of this method's conduction edges were within about 0.8 eV, as often high as low. MgO's was about 3 eV too low, and that of an oxide of Al and Ti 1.5 eV too high. So a change in the barrier for electrons between insulators was no better than predicting none.", "caveats": ["By our own rule, a cell is partly crystallised if its cations' strongest Bragg peak is over half a perfect crystal's. Glassy ones have 0.15 to 0.4 of it, and some lie between.", "The hybrid's gaps of these glasses can miss those of real films by about 2 eV either way. Silica's is 9.9 eV against a measured 8.9 (Afanas'ev and Stesmans, 2000), and MgO's barriers on GaN are 2.3 eV for holes and 0.1 for electrons, against a measured 1.2 and 2.8 (Supardan and colleagues, 2019)."], "quench_ps": 13.8, "partly_crystallised": false, "density_g_cm3": 2.597, "optical_permittivity_zz": 2.991, "gap_ev": {"r2scan": 2.684, "hse06": 3.802, "dielectric_dependent_pbe0": 5.359, "dielectric_dependent_pbe0_with_vibrations": 4.972}, "cations": {"Si": {"anions_around": 3.967, "median_bond_angstrom": 1.644}, "Ti": {"anions_around": 5.154, "median_bond_angstrom": 1.961}}, "largest_force_left_ev_angstrom": 0.029, "structure_from_learned_potential": {"lattice_angstrom": [[11.912, 0.0, 0.0], [0.0, 11.912, 0.0], [0.0, 0.0, 11.912]], "sites_fractional": [["N", 0.5542, 0.1606, 0.4877], ["O", 0.5234, 0.264, 0.3031], ["N", 0.1571, 0.0151, 0.3538], ["O", 0.1751, 0.6735, 0.9464], ["N", 0.7056, 0.3159, 0.4469], ["O", 0.8077, 0.1914, 0.6265], ["O", 0.607, 0.8127, 0.1103], ["Ti", 0.7716, 0.3302, 0.5893], ["O", 0.7416, 0.7727, 0.3236], ["O", 0.9546, 0.8019, 0.5251], ["O", 0.5798, 0.3663, 0.1052], ["N", 0.393, 0.8232, 0.2311], ["O", 0.6811, 0.4067, 0.6893], ["N", 0.211, 0.6802, 0.7287], ["Si", 0.1393, 0.7419, 0.8369], ["O", 0.3783, 0.569, 0.9485], ["Si", 0.5087, 0.6012, 0.9559], ["Si", 0.6262, 0.9872, 0.8097], ["O", 0.7381, 0.2742, 0.2413], ["O", 0.1598, 0.8742, 0.8678], ["O", 0.318, 0.8451, 0.0164], ["Ti", 0.4841, 0.5376, 0.5913], ["Ti", 0.2885, 0.1119, 0.3243], ["Si", 0.7375, 0.5776, 0.923], ["Ti", 0.6885, 0.9047, 0.3866], ["O", 0.5552, 0.5795, 0.0843], ["Si", 0.5115, 0.8841, 0.1743], ["O", 0.962, 0.9324, 0.2623], ["O", 0.8101, 0.9657, 0.5845], ["Si", 0.281, 0.9226, 0.9104], ["Si", 0.246, 0.1874, 0.9019], ["Si", 0.63, 0.7971, 0.9781], ["O", 0.0936, 0.7881, 0.3544], ["O", 0.3602, 0.9089, 0.7997], ["Ti", 0.7794, 0.4288, 0.3574], ["O", 0.5798, 0.3019, 0.8532], ["Si", 0.8382, 0.8318, 0.5908], ["O", 0.1986, 0.4766, 0.0191], ["N", 0.4557, 0.4407, 0.7193], ["O", 0.5576, 0.9326, 0.5025], ["Ti", 0.6564, 0.1951, 0.3633], ["N", 0.1235, 0.175, 0.5446], ["Si", 0.3334, 0.933, 0.6663], ["N", 0.9683, 0.049, 0.7132], ["N", 0.764, 0.5671, 0.4555], ["Si", 0.4771, 0.0447, 0.5104], ["O", 0.6514, 0.9181, 0.9236], ["O", 0.3477, 0.3744, 0.145], ["N", 0.1607, 0.6699, 0.5267], ["Ti", 0.5652, 0.7923, 0.6047], ["Si", 0.0735, 0.3495, 0.3136], ["Si", 0.6928, 0.6896, 0.4248], ["Si", 0.9093, 0.6588, 0.7538], ["N", 0.3536, 0.1387, 0.1877], ["N", 0.9642, 0.5815, 0.645], ["O", 0.9771, 0.6067, 0.4232], ["O", 0.7558, 0.4989, 0.035], ["Si", 0.3422, 0.351, 0.714], ["N", 0.6074, 0.5316, 0.8736], ["O", 0.1254, 0.4012, 0.4294], ["Si", 0.2778, 0.7112, 0.6008], ["Si", 0.2195, 0.3677, 0.0943], ["O", 0.2074, 0.2601, 0.0123], ["O", 0.4113, 0.04, 0.6285], ["O", 0.1084, 0.2161, 0.3233], ["O", 0.1707, 0.8683, 0.1758], ["Si", 0.0799, 0.1193, 0.4195], ["Si", 0.8969, 0.5503, 0.5193], ["O", 0.4972, 0.4301, 0.4778], ["O", 0.4687, 0.1898, 0.0137], ["O", 0.0071, 0.7156, 0.827], ["O", 0.5663, 0.6495, 0.657], ["O", 0.6934, 0.4969, 0.2478], ["Ti", 0.4639, 0.283, 0.1588], ["O", 0.3497, 0.5951, 0.5745], ["Si", 0.2842, 0.7985, 0.142], ["O", 0.4811, 0.9829, 0.0845], ["Ti", 0.4559, 0.2873, 0.4606], ["N", 0.3561, 0.2555, 0.8283], ["O", 0.2024, 0.9624, 0.6534], ["Ti", 0.1339, 0.5604, 0.6464], ["O", 0.7609, 0.0422, 0.3345], ["O", 0.5885, 0.8926, 0.7186], ["O", 0.2746, 0.6617, 0.1311], ["Ti", 0.1067, 0.0839, 0.6875], ["N", 0.7172, 0.7867, 0.5298], ["Si", 0.8707, 0.2579, 0.2241], ["O", 0.135, 0.3823, 0.198], ["N", 0.3712, 0.8191, 0.5818], ["Si", 0.5824, 0.4212, 0.7852], ["N", 0.9296, 0.3662, 0.2916], ["Si", 0.3902, 0.0803, 0.065], ["O", 0.1493, 0.1641, 0.8145], ["O", 0.3138, 0.2505, 0.4003], ["N", 0.2946, 0.0597, 0.9594], ["N", 0.5461, 0.7145, 0.429], ["O", 0.8887, 0.412, 0.5192], ["O", 0.3863, 0.0194, 0.4091], ["O", 0.5322, 0.0857, 0.833], ["Si", 0.8967, 0.0495, 0.2901], ["Si", 0.0956, 0.904, 0.2853], ["Si", 0.6476, 0.4844, 0.1205], ["Si", 0.4865, 0.2067, 0.8731], ["O", 0.9474, 0.0925, 0.413], ["Si", 0.8365, 0.0653, 0.6784], ["O", 0.836, 0.5714, 0.8304], ["N", 0.9162, 0.138, 0.184], ["Ti", 0.4544, 0.8359, 0.3858], ["O", 0.8371, 0.7671, 0.7111], ["O", 0.3626, 0.2769, 0.5956], ["O", 0.5201, 0.7337, 0.9266], ["Ti", 0.2044, 0.3097, 0.5323], ["Si", 0.0466, 0.7203, 0.4597], ["O", 0.7397, 0.0504, 0.7739], ["N", 0.5663, 0.9239, 0.2985], ["Si", 0.2601, 0.5957, 0.0123], ["N", 0.2127, 0.4058, 0.6673], ["O", 0.7326, 0.7093, 0.9595]]}, "structure_after_r2scan": {"lattice_angstrom": [[11.826, 0.283, 0.211], [0.283, 11.824, -0.06], [0.211, -0.06, 11.998]], "sites_fractional": [["N", 0.5511, 0.1626, 0.4852], ["O", 0.5213, 0.264, 0.3007], ["N", 0.1572, 0.0143, 0.3677], ["O", 0.1668, 0.6791, 0.953], ["N", 0.7124, 0.3108, 0.4395], ["O", 0.8024, 0.1895, 0.6269], ["O", 0.6118, 0.8131, 0.1087], ["Ti", 0.7716, 0.328, 0.5813], ["O", 0.7519, 0.7726, 0.318], ["O", 0.959, 0.7997, 0.5257], ["O", 0.5818, 0.3576, 0.1002], ["N", 0.3965, 0.8283, 0.23], ["O", 0.6715, 0.409, 0.6788], ["N", 0.236, 0.6808, 0.7359], ["Si", 0.1498, 0.7409, 0.8368], ["O", 0.3752, 0.5708, 0.9482], ["Si", 0.5053, 0.6011, 0.9569], ["Si", 0.6237, 0.9845, 0.8074], ["O", 0.7404, 0.2636, 0.2327], ["O", 0.1553, 0.8753, 0.8695], ["O", 0.314, 0.8485, 0.0169], ["Ti", 0.4934, 0.5291, 0.5925], ["Ti", 0.2816, 0.1181, 0.327], ["Si", 0.7367, 0.5688, 0.9178], ["Ti", 0.688, 0.9039, 0.3809], ["O", 0.55, 0.575, 0.0827], ["Si", 0.5131, 0.8896, 0.1727], ["O", 0.9653, 0.9223, 0.2905], ["O", 0.8125, 0.9648, 0.5889], ["Si", 0.2759, 0.9247, 0.9112], ["Si", 0.2396, 0.1931, 0.9024], ["Si", 0.6277, 0.7944, 0.9763], ["O", 0.1166, 0.7811, 0.3657], ["O", 0.3568, 0.9089, 0.7986], ["Ti", 0.776, 0.4266, 0.3475], ["O", 0.5752, 0.2989, 0.8484], ["Si", 0.8392, 0.8296, 0.5915], ["O", 0.1937, 0.4854, 0.0284], ["N", 0.4494, 0.4425, 0.7211], ["O", 0.5575, 0.9335, 0.4986], ["Ti", 0.6581, 0.193, 0.3598], ["N", 0.1169, 0.1846, 0.5515], ["Si", 0.3325, 0.9347, 0.6667], ["N", 0.967, 0.0532, 0.7169], ["N", 0.7728, 0.5629, 0.4434], ["Si", 0.474, 0.0487, 0.5095], ["O", 0.6479, 0.9132, 0.9185], ["O", 0.3487, 0.3806, 0.1435], ["N", 0.1619, 0.6682, 0.5454], ["Ti", 0.5672, 0.7919, 0.6011], ["Si", 0.0701, 0.3484, 0.3165], ["Si", 0.7037, 0.6907, 0.4187], ["Si", 0.9075, 0.6518, 0.7463], ["N", 0.3484, 0.143, 0.1889], ["N", 0.9586, 0.5761, 0.6344], ["O", 0.9884, 0.6042, 0.4198], ["O", 0.7542, 0.4883, 0.027], ["Si", 0.3352, 0.3575, 0.715], ["N", 0.606, 0.5293, 0.8699], ["O", 0.1154, 0.4031, 0.4309], ["Si", 0.2876, 0.7068, 0.6029], ["Si", 0.22, 0.3737, 0.0978], ["O", 0.2045, 0.2679, 0.0151], ["O", 0.4079, 0.0418, 0.6288], ["O", 0.1104, 0.2139, 0.3303], ["O", 0.172, 0.8747, 0.1847], ["Si", 0.0755, 0.1226, 0.4306], ["Si", 0.9043, 0.5412, 0.5089], ["O", 0.5067, 0.4255, 0.4761], ["O", 0.459, 0.1919, 0.0104], ["O", 0.0294, 0.6855, 0.7977], ["O", 0.5712, 0.6475, 0.6472], ["O", 0.6875, 0.4909, 0.2407], ["Ti", 0.4639, 0.2813, 0.1578], ["O", 0.3652, 0.5962, 0.5571], ["Si", 0.2878, 0.804, 0.1445], ["O", 0.4783, 0.9847, 0.0806], ["Ti", 0.4505, 0.2899, 0.4573], ["N", 0.349, 0.2592, 0.8268], ["O", 0.2003, 0.9686, 0.6573], ["Ti", 0.1265, 0.5732, 0.6688], ["O", 0.7614, 0.0432, 0.3399], ["O", 0.5905, 0.8918, 0.714], ["O", 0.2759, 0.6673, 0.1333], ["Ti", 0.1035, 0.094, 0.6933], ["N", 0.7239, 0.7843, 0.5265], ["Si", 0.8756, 0.2477, 0.2217], ["O", 0.1365, 0.3828, 0.2048], ["N", 0.3742, 0.8197, 0.5797], ["Si", 0.5768, 0.4195, 0.7834], ["N", 0.9271, 0.3602, 0.2865], ["Si", 0.3824, 0.0833, 0.0631], ["O", 0.1402, 0.1753, 0.8201], ["O", 0.3061, 0.257, 0.403], ["N", 0.2879, 0.0631, 0.9593], ["N", 0.557, 0.7232, 0.4208], ["O", 0.893, 0.4028, 0.5168], ["O", 0.3842, 0.0267, 0.4113], ["O", 0.5244, 0.0836, 0.8303], ["Si", 0.9015, 0.0465, 0.303], ["Si", 0.1028, 0.9009, 0.3024], ["Si", 0.6446, 0.4763, 0.1147], ["Si", 0.4797, 0.2085, 0.8708], ["O", 0.9424, 0.1019, 0.4225], ["Si", 0.8345, 0.0646, 0.6808], ["O", 0.8408, 0.5648, 0.8267], ["N", 0.9304, 0.1242, 0.1923], ["Ti", 0.4562, 0.8394, 0.3848], ["O", 0.8401, 0.7696, 0.7151], ["O", 0.356, 0.2849, 0.5945], ["O", 0.5156, 0.7351, 0.9326], ["Ti", 0.196, 0.3178, 0.5344], ["Si", 0.0557, 0.7133, 0.4645], ["O", 0.7364, 0.0492, 0.7766], ["N", 0.5665, 0.9312, 0.2945], ["Si", 0.2562, 0.6017, 0.017], ["N", 0.2047, 0.4183, 0.6715], ["O", 0.7309, 0.7015, 0.9544]]}, "run_times": ["r²SCAN and HSE06 on the channel's crystal in our DFT code (4 atoms): 11 s on 16 vCPUs (Intel Xeon).", "melt, quench and vibrations of the glass with PET-MAD, 6 runs (118 atoms): 959 to 1,704 s each on 4 vCPUs (Intel Xeon).", "r²SCAN relaxation of the glass in our DFT code, 6 runs (118 atoms): 251 to 644 s each on 16 vCPUs (Intel Xeon).", "levels of the glass in our DFT code, once with HSE06 and twice with dielectric-dependent PBE0, 6 runs (118 atoms): 392 to 620 s each on 16 vCPUs (Intel Xeon).", "melt and quench of the insulator on the channel with PET-MAD, 10 runs (302 atoms): 765 to 1,683 s each on 16 vCPUs (AMD EPYC, Intel Xeon).", "r²SCAN relaxation of the stack in our DFT code, 10 runs (392 atoms): 387 to 962 s each on 16 vCPUs (Intel Xeon)."]}